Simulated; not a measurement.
{"material": "amorphous SiO₂/largely crystalline HfO₂ with an oxide layer of 50% B and 50% Sr", "family": "dipole layers between amorphous silica and largely crystalline hafnia", "design": {"dopant": "B", "codopant": "Sr", "share": 50}, "added_cations_1e14_per_cm2": {"B": 3.63, "Sr": 3.63}, "method": "Learned potentials made this structure. NEP89 quenched the two films, and PET-MAD relaxed them, and then, with every mass set to 25 u, melted the middle of the stack at 5000 K, held it at 3200 K for 4.5 ps, cooled it to 1400 K in 9 ps and then to 100 K, and relaxed it. r²SCAN at 500 eV (PAW, Γ point, dipole correction) then relaxed it for up to 12 steps, towards 0.12 eV/Å. Atoms tagged 0 stayed where the potentials put them, and those tagged 2 moved as one body. The undoped stacks' and crystalline oxides' values were calculated beforehand in the DFT code, with the same PAW files. A threshold shift is the vacuum step of a blank, which is the same stack with a layer of HfO₂, less this stack's.", "check_against_measurements": "This method missed its check: for six elements, differences between mean shifts were 0.32 V off, where 0.25 was allowed and predicting no change gives 0.44. That supports a large change's direction, and not its size. The other quantities are unchecked. No measured shift was compared for B. Measured with Sr alone, in other stacks: the most negative of five caps of unknown dose (Kirsch et al., Applied Physics Letters, 2008), whose shifts were 0.25 to 0.6 V in size (Sivasubramani et al., VLSI Symposium 2007).", "limits": "There is no silicon channel, gate metal or fixed charge, and the layer was put at the interface by hand. The potentials have no explicit long-range electrostatics. PET-MAD's energies favour large dipoles more than r²SCAN's do, so it probably exaggerates differences between layers. The slab's free faces can set its gap. The melt's height is fixed by an assumed volume for each oxide, which the added thickness mostly repeats.", "note": "This is one small glass. Its step scatters from glass to glass by 0.6 to 1.2 V, depending on the layer, so only the mean of many is a prediction. A state's shares are as the DFT code divides it among the atoms, and another division would give other shares.", "zero_of_the_shifts": "The blank only adds HfO₂ to HfO₂, which should shift nothing, yet its vacuum step lies 0.26 ± 0.05 V from that of the stack with no layer, for an unknown cause. So the zero of these shifts is unsure by about that much, and those from the blank were mostly more negative than the measured ones.", "threshold_shift_of_all_cells_V": {"mean": -0.779, "standard_error": 0.09, "cells": 127, "mean_from_the_stack_with_no_layer": -0.516}, "r2SCAN": {"vacuum_step_hafnia_less_silica_eV": -0.585, "slab_gap_eV": 4.013, "highest_filled_state_shares": {"O": 0.94, "Si": 0.0, "Hf": 0.05, "Sr": 0.0, "B": 0.0}, "lowest_empty_state_shares": {"O": 0.54, "Si": 0.02, "Hf": 0.39, "Sr": 0.04, "B": 0.01}, "threshold_shift_V": -0.974, "largest_force_left_eV_per_angstrom": 0.094, "dopants": {"B": {"effective_coordination_number": 2.91, "oxygen_bond_angstrom": 1.371, "share_of_its_oxygens_on_Si": 0.27, "share_of_its_oxygens_on_Hf": 0.55}, "Sr": {"effective_coordination_number": 5.33, "oxygen_bond_angstrom": 2.521, "share_of_its_oxygens_on_Si": 0.33, "share_of_its_oxygens_on_Hf": 0.78}}, "Si_O_Si_bridges": 43, "oxygens_on_one_Si": 10, "O_O_bonds": 0}, "structure_from_the_learned_potentials": {"cell_angstrom": [10.5, 10.5, 29.0], "elements": "O O Si O O O O Si Si O O Si O O O Si O O Si Si Si O O Si O O O Si O O Si Si O O O O O Si Si O O O Si Si O O Si O O Si O O O O O O O O O Si O Si Si O O O O Si Si O O Si O Hf O Hf O Hf Hf O O Hf Hf O O O O Hf O O O O O O O Hf O Hf O Hf O Hf O O Hf O O Hf O O O Hf O Hf O O O O O Hf O O O Hf O O O O Hf Hf O Hf Hf Hf O O O Hf O O O O O Hf Sr O Sr O O O O B B B O B O O Sr Sr O O", "tags": "011101000101001110010010000011001100010010101110111010100001101011110111112211121121222211222112111112122111222222221111121112121221121222211222111111111111111111", "positions_angstrom": [[2.293, 9.936, 7.377], [7.965, 0.623, 10.212], [5.48, 9.119, 11.492], [2.668, 5.78, 10.777], [10.026, 10.475, 7.583], [9.483, 8.435, 11.394], [7.614, 9.796, 6.274], [3.198, 8.731, 6.783], [0.568, 2.601, 8.85], [4.257, 1.647, 12.814], [9.346, 1.275, 5.486], [4.427, 0.29, 13.709], [1.461, 1.271, 8.858], [9.196, 4.045, 5.617], [6.253, 4.466, 13.953], [6.108, 6.55, 10.008], [6.968, 8.817, 12.087], [6.15, 9.936, 8.429], [1.002, 10.329, 8.277], [5.216, 5.255, 12.851], [3.392, 6.002, 7.659], [3.493, 7.612, 7.936], [4.931, 5.26, 15.834], [0.441, 7.893, 5.983], [5.853, 1.203, 6.468], [0.282, 7.858, 7.624], [1.754, 5.787, 7.726], [6.083, 5.442, 6.925], [7.647, 6.954, 10.308], [5.472, 0.057, 10.749], [0.398, 6.431, 8.435], [9.341, 2.633, 6.406], [4.837, 6.638, 13.661], [3.416, 3.174, 10.831], [2.081, 8.043, 5.711], [0.166, 2.857, 7.308], [4.703, 9.292, 6.301], [2.86, 4.378, 9.916], [6.062, 10.117, 6.813], [10.09, 9.16, 5.402], [1.794, 2.685, 13.054], [6.029, 2.026, 8.928], [4.08, 6.536, 15.149], [9.2, 10.286, 6.177], [0.788, 9.373, 9.539], [1.406, 3.86, 9.42], [0.326, 9.272, 11.061], [9.614, 5.577, 7.839], [10.39, 0.284, 11.494], [3.254, 2.896, 12.448], [9.845, 2.401, 9.902], [6.267, 6.156, 8.368], [2.529, 6.188, 14.985], [4.55, 5.86, 6.458], [3.279, 0.316, 14.856], [10.116, 6.56, 5.471], [7.469, 5.895, 6.152], [5.995, 3.833, 6.929], [8.076, 2.392, 7.386], [6.458, 0.576, 9.582], [4.534, 9.446, 12.79], [9.087, 5.544, 6.262], [9.213, 1.373, 11.006], [3.85, 4.76, 8.629], [1.551, 8.298, 11.61], [0.828, 6.097, 12.699], [5.182, 7.867, 10.454], [1.399, 6.677, 11.321], [6.465, 2.39, 7.411], [5.705, 5.49, 11.289], [0.371, 6.526, 10.028], [8.088, 7.733, 11.643], [2.699, 4.464, 19.853], [8.093, 0.427, 19.396], [4.717, 0.466, 21.589], [8.209, 1.728, 23.168], [9.955, 10.018, 19.83], [1.133, 5.763, 19.481], [0.772, 7.03, 14.744], [6.455, 2.879, 23.597], [2.343, 7.118, 18.688], [3.251, 8.591, 17.917], [9.955, 4.314, 22.066], [9.826, 2.931, 15.649], [4.716, 5.716, 21.583], [9.962, 0.438, 23.542], [1.206, 0.472, 21.584], [4.711, 6.976, 23.165], [5.996, 3.126, 15.951], [4.652, 2.629, 18.144], [9.964, 8.129, 23.595], [8.212, 8.444, 21.782], [4.714, 8.443, 21.776], [5.149, 8.136, 18.487], [6.666, 4.497, 19.856], [4.71, 1.728, 23.168], [8.414, 2.092, 18.279], [2.51, 3.18, 18.304], [4.175, 7.863, 16.072], [6.66, 3.27, 18.39], [4.498, 0.067, 17.566], [1.206, 1.729, 23.167], [6.338, 9.656, 19.866], [1.206, 3.196, 21.775], [1.208, 6.979, 23.162], [3.107, 9.728, 19.819], [8.299, 9.832, 17.791], [9.833, 3.441, 17.532], [6.466, 0.438, 23.54], [4.709, 3.19, 21.773], [2.958, 5.686, 23.527], [9.962, 9.566, 22.068], [8.205, 5.722, 21.584], [2.957, 4.309, 22.063], [8.206, 3.195, 21.777], [1.2, 5.719, 21.582], [2.846, 1.735, 19.702], [0.374, 7.592, 16.55], [10.05, 7.152, 19.532], [9.818, 8.413, 18.002], [2.728, 2.467, 16.372], [2.959, 8.126, 23.593], [0.719, 2.036, 18.368], [4.619, 0.815, 19.508], [9.87, 4.575, 19.838], [6.46, 5.686, 23.541], [8.257, 7.228, 17.708], [6.459, 8.128, 23.598], [4.429, 1.545, 16.223], [6.465, 9.562, 22.071], [8.217, 0.471, 21.586], [1.306, 0.378, 19.418], [8.214, 5.964, 19.36], [6.458, 4.313, 22.067], [8.123, 4.568, 17.706], [9.957, 2.88, 23.595], [2.959, 0.437, 23.535], [8.211, 6.976, 23.169], [2.958, 2.878, 23.593], [3.945, 4.277, 13.013], [9.51, 5.987, 14.659], [1.211, 8.446, 21.771], [9.956, 5.688, 23.537], [2.962, 9.562, 22.068], [7.771, 1.851, 14.462], [0.216, 8.856, 14.09], [0.988, 1.076, 15.017], [8.461, 8.16, 14.582], [8.185, 6.586, 12.816], [5.707, 0.544, 14.734], [8.793, 2.187, 12.316], [6.076, 8.277, 19.452], [5.726, 4.3, 15.247], [9.449, 9.218, 14.524], [6.802, 7.298, 19.954], [8.691, 6.874, 14.054], [1.422, 9.717, 17.806], [6.441, 1.668, 19.675], [6.634, 8.644, 16.404], [10.256, 3.987, 13.16], [1.06, 4.578, 17.752], [9.135, 10.437, 14.919]]}, "structure_after_r2SCAN": {"cell_angstrom": [10.5, 10.5, 29.0], "elements": "O O Si O O O O Si Si O O Si O O O Si O O Si Si Si O O Si O O O Si O O Si Si O O O O O Si Si O O O Si Si O O Si O O Si O O O O O O O O O Si O Si Si O O O O Si Si O O Si O Hf O Hf O Hf Hf O O Hf Hf O O O O Hf O O O O O O O Hf O Hf O Hf O Hf O O Hf O O Hf O O O Hf O Hf O O O O O Hf O O O Hf O O O O Hf Hf O Hf Hf Hf O O O Hf O O O O O Hf Sr O Sr O O O O B B B O B O O Sr Sr O O", "tags": "011101000101001110010010000011001100010010101110111010100001101011110111112211121121222211222112111112122111222222221111121112121221121222211222111111111111111111", "positions_angstrom": [[2.293, 9.936, 7.377], [8.014, 0.584, 10.138], [5.559, 9.032, 11.449], [2.737, 5.768, 10.734], [10.026, 10.475, 7.583], [9.562, 8.41, 11.409], [7.614, 9.796, 6.274], [3.198, 8.731, 6.783], [0.568, 2.601, 8.85], [4.256, 1.507, 12.621], [9.346, 1.275, 5.486], [4.502, 0.196, 13.549], [1.461, 1.271, 8.858], [9.196, 4.045, 5.617], [6.464, 4.446, 13.727], [6.197, 6.513, 9.97], [7.032, 8.715, 12.077], [6.15, 9.936, 8.429], [1.002, 10.329, 8.277], [5.349, 5.137, 12.672], [3.392, 6.002, 7.659], [3.493, 7.612, 7.936], [5.222, 5.293, 15.634], [0.441, 7.893, 5.983], [5.853, 1.203, 6.468], [0.282, 7.858, 7.624], [1.754, 5.787, 7.726], [6.083, 5.442, 6.925], [7.735, 6.935, 10.257], [5.571, -0.0, 10.762], [0.398, 6.431, 8.435], [9.341, 2.633, 6.406], [4.937, 6.543, 13.405], [3.464, 3.124, 10.718], [2.081, 8.043, 5.711], [0.166, 2.857, 7.308], [4.703, 9.292, 6.301], [2.872, 4.358, 9.888], [6.062, 10.117, 6.813], [10.09, 9.16, 5.402], [1.855, 2.653, 12.909], [6.029, 2.026, 8.928], [4.262, 6.477, 14.921], [9.2, 10.286, 6.177], [0.796, 9.355, 9.513], [1.396, 3.864, 9.426], [0.387, 9.258, 11.048], [9.614, 5.577, 7.839], [10.429, 0.273, 11.45], [3.322, 2.809, 12.324], [9.843, 2.402, 9.882], [6.267, 6.156, 8.368], [2.734, 6.016, 14.863], [4.55, 5.86, 6.458], [3.416, 0.236, 14.738], [10.116, 6.56, 5.471], [7.469, 5.895, 6.152], [5.995, 3.833, 6.929], [8.076, 2.392, 7.386], [6.487, 0.571, 9.57], [4.562, 9.311, 12.704], [9.087, 5.544, 6.262], [9.233, 1.335, 10.961], [3.85, 4.76, 8.629], [1.652, 8.297, 11.524], [0.943, 6.076, 12.632], [5.258, 7.803, 10.408], [1.484, 6.68, 11.265], [6.465, 2.39, 7.411], [5.816, 5.362, 11.119], [0.405, 6.512, 10.021], [8.18, 7.667, 11.617], [2.861, 4.541, 19.441], [8.245, 0.486, 18.99], [4.891, 0.49, 21.162], [8.383, 1.752, 22.741], [10.124, 10.049, 19.387], [1.307, 5.851, 19.058], [0.993, 6.908, 14.647], [6.629, 2.903, 23.17], [2.544, 7.233, 18.4], [3.41, 8.672, 17.522], [10.13, 4.338, 21.639], [9.998, 2.956, 15.346], [4.891, 5.74, 21.156], [10.136, 0.462, 23.115], [1.38, 0.495, 21.158], [4.885, 7.0, 22.738], [6.241, 3.137, 15.718], [4.808, 2.683, 17.8], [10.139, 8.153, 23.168], [8.387, 8.468, 21.355], [4.888, 8.467, 21.35], [5.3, 8.186, 18.093], [6.826, 4.549, 19.461], [4.884, 1.752, 22.741], [8.582, 2.153, 17.883], [2.676, 3.255, 17.916], [4.321, 7.878, 15.715], [6.828, 3.318, 18.003], [4.694, 0.114, 17.236], [1.381, 1.753, 22.74], [6.51, 9.701, 19.455], [1.38, 3.219, 21.348], [1.383, 7.003, 22.735], [3.261, 9.801, 19.409], [8.424, 9.911, 17.38], [9.996, 3.541, 17.214], [6.64, 0.462, 23.113], [4.883, 3.214, 21.346], [3.133, 5.71, 23.1], [10.136, 9.59, 21.642], [8.379, 5.746, 21.158], [3.132, 4.333, 21.636], [8.381, 3.218, 21.35], [1.375, 5.743, 21.155], [2.996, 1.804, 19.312], [0.625, 7.537, 16.428], [10.178, 7.2, 19.202], [9.939, 8.471, 17.695], [2.935, 2.556, 15.995], [3.134, 8.15, 23.166], [0.888, 2.108, 17.962], [4.781, 0.892, 19.141], [10.038, 4.596, 19.382], [6.634, 5.71, 23.114], [8.412, 7.294, 17.337], [6.634, 8.152, 23.172], [4.61, 1.597, 15.922], [6.639, 9.585, 21.644], [8.391, 0.495, 21.159], [1.479, 0.446, 19.003], [8.354, 6.009, 18.975], [6.632, 4.337, 21.64], [8.261, 4.639, 17.305], [10.131, 2.904, 23.168], [3.134, 0.461, 23.108], [8.385, 7.0, 22.742], [3.132, 2.902, 23.166], [4.124, 4.118, 12.909], [9.7, 5.906, 14.573], [1.386, 8.47, 21.344], [10.13, 5.711, 23.11], [3.137, 9.586, 21.641], [7.988, 1.742, 14.409], [0.521, 8.759, 13.982], [1.157, 1.047, 14.936], [8.737, 8.11, 14.394], [8.327, 6.477, 12.739], [5.844, 0.519, 14.467], [8.785, 2.155, 12.245], [6.228, 8.325, 19.055], [5.98, 4.316, 15.026], [9.742, 9.142, 14.331], [6.95, 7.344, 19.56], [8.903, 6.789, 13.946], [1.62, 9.853, 17.346], [6.617, 1.723, 19.286], [6.773, 8.673, 16.045], [10.317, 3.941, 12.99], [1.245, 4.666, 17.335], [9.405, 10.373, 14.664]]}, "run_times": ["melt and quench of 2 cells with the learned potential PET-MAD, 64 runs (162 atoms): 2,868 to 6,389 s each on 4 vCPUs (AMD EPYC).", "r²SCAN relaxation, 128 runs (162 atoms): 114 to 1,656 s each on 16 vCPUs (AMD EPYC, Intel Xeon).", "HSE06 single point, 4 runs (162 atoms): 556 to 766 s each on 16 vCPUs (AMD EPYC, Intel Xeon)."]}